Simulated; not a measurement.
{"formula": "Y4Rh7Si6", "space_group": "Im-3m", "property": "Bader charges", "method": {"name": "r²SCAN, with Bader's analysis of the density", "program": "our DFT code", "known_error": "In our tests on over 100 crystals, our DFT code's and VASP's mean charges of an element differed by 0.01 e in the median, and by about 0.3 e at most, in perchlorates, where our DFT code's match a calculation with all the electrons."}, "notes": ["Sites are numbered by element in the order of the structure's list, and are given only where an element's atoms differ by 0.05 e or more.", "A Bader charge is not an oxidation state: in a salt it's usually smaller, and in an alloy it also counts how the atoms share the space.", "Our own script averages the atoms' charges, and gives any maximum of the density on a bond between two like atoms of a non-metal or metalloid to those atoms.", "Electrons between the atoms, as in an electride, count as an atom's unless the density has a maximum there."], "structure": {"cell": {"a": 8.261}, "sites": [["Y", "8c", 0.25, 0.25, 0.25], ["Rh", "2a", 0, 0, 0], ["Rh", "12d", 0.25, 0, 0.5], ["Si", "12e", 0.3332, 0, 0]], "relaxed_in": "r²SCAN", "starting_structure": "a calculated one from the Alexandria database"}, "values": {"mean_charges_e": {"Y": 1.77, "Rh": -0.98, "Si": -0.03}, "charges_of_unlike_sites_e": {"Rh1": -0.72, "Rh2": -1.03}, "mean_basin_volumes_Å3": {"Y": 13.6, "Rh": 18.9, "Si": 15.9}}, "ground_state": {"method": "r²SCAN", "program": "our DFT code", "energy_above_hull_meV_per_atom": 68, "magnetic_order": "none"}, "run_times": {"this_property": ["Our DFT code, r²SCAN single point with Bader charges (17 atoms, 7×7×7 k-mesh): 54 s on 4 vCPUs (Intel Xeon)."]}}